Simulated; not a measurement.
{"formula": "Ni4Rh3Cu", "space_group": "I4/mmm", "property": "magnetic ground state among collinear orders", "method": {"name": "r²SCAN", "program": "dft", "known_error": "On metals of V to Ni other than oxides and halides in our tests, it told rightly whether a magnet has a net moment or is an antiferromagnet in 82 of 96, made strong magnets' net moments 14% too large on average, and gave moments to 13 of 22 that have no magnetic order. Its competing phases and elements may have used any of our builds. Put on one zero, their energies agreed within 0.13 meV per atom in nine of ten, but about one magnetic run in fifty ended in another state."}, "notes": ["The moments are spins alone, and a site's is that within a sphere whose radius is about 0.4 of its atom's shortest bond.", "A label such as Rh1 counts that element's sites, in the structure's order.", "Moments that are too large can reverse the polarisation's sign, as they do in iron.", "In our tests r²SCAN made most magnetic metals' net moments too large, a few by over half. A weak moment can be several times too large, and even a large one may not be real."], "caution": "Some of these results are doubtful; see the notes after them.", "structure": {"cell": {"a": 3.664, "c": 14.436}, "sites": [["Ni", "8g", 0, 0.5, 0.1239], ["Rh", "2a", 0, 0, 0], ["Rh", "4e", 0, 0, 0.2524], ["Cu", "2b", 0, 0, 0.5]], "relaxed_in": "r²SCAN", "starting_structure": "a calculated one from the Alexandria database"}, "values": {"magnetic_order": "ferromagnetic", "kind_of_order_is_decided_in_this_method": true, "net_moment_μB_per_formula_unit": 6.32, "magnetisation_T": 0.76, "site_moments_μB": {"Ni": 0.95, "Rh1": 0.79, "Rh2": 0.95, "Cu": 0.15}, "spin_polarisation_at_fermi_level_percent": -60, "list_of_orders": [{"order": "parallel spins", "energy_meV_per_magnetic_atom": 0}, {"order": "spins opposed in none of the Ni–Ni pairs at 2.59 Å, all of the Rh2–Rh2 pairs at 2.59 Å, none of the Ni–Ni pairs at 3.57 Å and all at 3.64 Å (0.2 to 0.8 μB on Rh)", "energy_meV_per_magnetic_atom": 58}, {"order": "spins opposed in none of the Ni–Ni pairs at 2.59 Å, all at 3.57 Å and all at 3.64 Å (0.7 μB on Ni and no moment on Rh)", "energy_meV_per_magnetic_atom": 78}]}, "ground_state": {"method": "r²SCAN", "program": "dft", "energy_above_hull_meV_per_atom": 41}, "notes_on_the_results": {"notes": ["By their coarse meshes of k-points, the list's energies can be several meV off.", "The polarisation is averaged over about 0.1 eV, and is negative since it favours the minority spin.", "This is the lowest state found from 22 collinear starts. The list's distances and energies, per Ni or Rh atom, are from rougher runs with fewer k-points, on the structure relaxed from parallel spins. With the two compared states relaxed and with the full k-points, the best other state lies 55 meV per Ni or Rh atom higher. The list leaves out further states, from +81 up.", "The ground state leaves out spin–orbit coupling, which is strong on Rh, and can change or remove the moments, and with them the order and any gap."]}}